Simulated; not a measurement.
{"formula": "ScMg5Pd2", "space_group": "Immm", "property": "orbital make-up of the electronic states", "method": {"name": "r²SCAN, with Löwdin's projections of the states", "program": "our DFT code", "known_error": "In our tests on 61 crystals, our DFT code and VASP agreed within 0.05 eV on a centre and 1 point on a share nine times in ten, but another choice of orbitals often changes a share by 10 to 60% of itself, and typically moves a centre by 0.1 eV, or by 0.3 for an early metal's d and 0.7 for a metal's p."}, "notes": ["Our DFT code projects the states on free atoms' orbitals, made orthogonal by Löwdin's method, and our own script averages over energy, so counts and shares are approximate.", "A shell's centre is the mean energy of the middle 80% of its filled states, over all its element's atoms, and its marks are the means around their 10% and 90% points. Its count includes its share of the bonds, so a formally empty shell has one too.", "Energies are from the Fermi level, and states are counted down to −12 eV, or −17 for Sc 3d. A shell may have gaps between its marks, so its centre is a mean and needn't be a level. Weight in a distant band can pull a mark far out, and the centre too.", "Densities of states are of both spins, and are converged to about 5%, except beside narrow peaks and in dips. Those at the Fermi level are averaged over about 0.1 eV, so beside a steep edge they take in its tail.", "The d shell of Sc is wide enough to take in part of the neighbours' states, so its weight in the filled states and at the Fermi level can be too high."], "caution": "Some of these results are doubtful; see the notes after them.", "structure": {"cell": {"a": 3.407, "b": 8.707, "c": 10.574}, "sites": [["Sc", "2a", 0, 0, 0], ["Mg", "2d", 0.5, 0, 0.5], ["Mg", "8l", 0, 0.2026, 0.3527], ["Pd", "4j", 0.5, 0, 0.2211]], "relaxed_in": "r²SCAN", "starting_structure": "a calculated one from the Alexandria database"}, "values": {"filled_shells": {"Sc 3d": {"electrons_per_atom": 1.8, "centre_eV": -1.51, "lower_mark_eV": -3.7, "upper_mark_eV": -0.1}, "Pd 4d": {"electrons_per_atom": 9.6, "centre_eV": -3.19, "lower_mark_eV": -3.9, "upper_mark_eV": -2.3}}, "states_at_the_fermi_level_per_eV_per_atom": 0.5, "mean_states_per_eV_per_atom_in_ranges_from_the_fermi_level": {"−1.5 to 0 eV": 0.45, "−0.3 to 0 eV": 0.54, "0 to 0.3 eV": 0.47, "0 to 1.5 eV": 0.48}, "shares_at_the_fermi_level_percent": {"Sc 3d": 32, "Pd 4d": 6, "the rest": 62}, "states_at_the_fermi_level_per_eV_per_atom_of_its_element": {"Sc 3d": 1.27, "Pd 4d": 0.13}}, "ground_state": {"method": "r²SCAN", "program": "our DFT code", "energy_above_hull_meV_per_atom": 105, "magnetic_order": "none"}, "notes_on_the_results": {"notes": ["Within 1.5 eV of the Fermi level the density of states, per eV and atom and averaged over about 0.1 eV, is highest (0.58) at +1.35 eV. Within 1.5 eV of the Fermi level it is lowest (0.33) at −1.35 eV.", "The rest of the states lies in shells that aren't named, such as most elements' outer s, or in no orbital, as between the atoms. At the Fermi level it is so large that the named shells are a poor description. Most metals' empty p shells aren't projected on, so their neighbours' counts and shares take in part of that weight."]}, "run_times": {"this_property": ["Our DFT code, r²SCAN single point with density of states (8 atoms, 11×11×11 k-mesh, 21×21×21 k-mesh for the density of states): 62 s on 16 vCPUs (Intel Xeon)."]}}